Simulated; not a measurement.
{"formula": "La2NTe", "space_group": "P4/nmm", "property": "band gap", "method": {"name": "HSE06, without phonons or spin–orbit coupling, but for the values that name the coupling", "program": "dft", "known_error": "In our tests HSE06 closed several narrow gaps, of up to 0.3 eV, and an optical one of 0.75 eV. A zero can also be false where the real crystal has a lower symmetry."}, "notes": ["The calculation keeps the crystal's symmetry, so it could miss a gap that needs orbitals or charges to order, or atoms to pair."], "values": {"band_gap_eV": 0.0, "band_gap_with_spin_orbit_eV": 0.0}, "structure": {"origin_choice": 2, "cell": {"a": 4.729, "c": 9.417}, "sites": [["La", "2a", 0.75, 0.25, 0], ["La", "2c", 0.25, 0.25, 0.3331], ["N", "2c", 0.25, 0.25, 0.0933], ["Te", "2c", 0.25, 0.25, 0.6986]], "relaxed_in": "r²SCAN+rVV10", "starting_structure": "a guess, made by putting other elements into another crystal's structure, and relaxing or resizing it with learned potentials"}, "ground_state": {"method": "r²SCAN+rVV10", "program": "dft", "energy_above_hull_meV_per_atom": 0, "band_gap_eV": 0.0, "band_gap_with_spin_orbit_eV": 0.0, "magnetic_order": "none"}, "notes_on_the_results": {"notes": ["When HSE06 is made self-consistent with spin–orbit coupling, there is still no gap."]}, "run_times": {"this_property": ["HSE06 single point with band energies (8 atoms, 64 k-points, bands at 2 k-points): 73 s on 16 vCPUs (AMD EPYC).", "r²SCAN+SOC single point with band energies (8 atoms, 128 k-points, with a search for the band edges over many further k-points): 16 s on 16 vCPUs (AMD EPYC).", "HSE06+SOC single point (8 atoms, 64 k-points): 6.4 min on 16 vCPUs (AMD EPYC).", "r²SCAN single point, 2 runs (8 atoms): 7 s (75 k-points) and 14 s (432 k-points) on 4 vCPUs (AMD EPYC).", "r²SCAN single point with band energies (8 atoms, 216 k-points, bands at 121 k-points): 13 s on 16 vCPUs (AMD EPYC).", "Together these used 2.2 vCPU-hours."]}}